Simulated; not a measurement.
{"formula": "TaCo4Ga3", "space_group": "I4/mmm", "property": "magnetic moments under pressure", "method": {"name": "r²SCAN, from cells of slightly less and more volume with the shape and atoms relaxed, at 0 K", "program": "dft", "known_error": "In our tests of r²SCAN on three strongly magnetic metals, the net moment's fall with pressure was within 12% of the measured one in two of them, but three times too small in YFe₂, and in 29 crystals whose d ln m/d ln V was 1 or more, another meta-GGA found no magnetic order in half, and typically differed by a factor of two in the rest."}, "notes": ["The values leave out spin–orbit coupling.", "The remaining notes are on the crystal's structure and ground state.", "r²SCAN puts the magnetic metals Cr, Fe and Co too low in energy beside many of their compounds, so one that has been made can seem unstable, most of all where that element is among its competing phases.", "r²SCAN can give a metal moments that are too large, or that the real one lacks, and can choose the wrong order."], "values": {"log_moment_slope_with_log_volume": 1.62, "hydrostatic_bulk_modulus_GPa": 198}, "structure": {"cell": {"a": 4.113, "c": 11.63}, "sites": [["Ta", "2a", 0, 0, 0], ["Co", "8g", 0, 0.5, 0.1279], ["Ga", "2b", 0, 0, 0.5], ["Ga", "4e", 0, 0, 0.2502]], "relaxed_in": "r²SCAN", "starting_structure": "a calculated one from the Alexandria database"}, "ground_state": {"method": "r²SCAN", "program": "dft", "energy_above_hull_meV_per_atom": 15, "magnetic_order": "ferromagnetic"}, "notes_on_the_results": {"notes": ["With 2% less and more volume (steps of 0.02 in ln V), and the shape and atoms relaxed, in the same magnetic order, the pressure changes by +4.15 and −3.76 GPa, which is a bulk modulus of 198 GPa. Each 1% of volume changes a by 0.34% and c by 0.31%.", "The integral of the spin density's size, which is 0.51 μB per atom, changes by −3.10% when squeezed and by +3.36% when stretched, so d ln m/d ln V is 1.62. The net moment changes by −0.050 and +0.059 μB per formula unit."]}, "run_times": {"this_property": ["r²SCAN relaxation in a fixed cell, 5 runs (8 atoms, 864 k-points, spin-polarised): from 11 s (1 step) to 15 s (3 steps) on 16 vCPUs, summing to 65 s."]}}